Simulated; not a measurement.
{"formula": "Mg30NiFeO32", "space_group": "P4/mmm", "property": "refractive index and optical absorption", "method": {"name": "r²SCAN+U by independent particles, moved to HSE06's gap, without excitons, local fields, phonons or spin–orbit coupling", "program": "dft", "known_error": "We have no test on magnets, and in our tests on 54 other crystals with direct gaps over 1.2 eV, it missed the refractive index measured below the gap by 3% on average."}, "notes": ["In a magnet one shift for all transitions is crude, and those within an ion's own shell, which colour many such crystals, are missing.", "The onsets share the error of HSE06's gap. In our tests on 44 magnetic insulators of 3d metals, HSE06 missed the measured gap, mostly an edge of absorption, by 0.7 eV on average, and was usually too wide.", "The remaining notes are on the crystal's structure and ground state.", "In our tests on oxides, the gap in r²SCAN with a U missed measured ones by 0.5 eV on average, and was about as often too wide as too narrow.", "r²SCAN+U can choose the wrong magnetic order, or give one to a crystal that really has none."], "caution": "The crystal's structure or ground state is in some doubt; see the notes after the results.", "values": {"refractive_index_at_long_wavelengths": 1.73, "electronic_permittivity": 3.0, "refractive_index_at_589_nm": 1.75, "refractive_index_at_589_nm_by_polarisation": {"across c": 1.75, "along c": 1.76}, "birefringence_at_long_wavelengths": 0.013, "birefringence_at_589_nm": 0.017, "abbe_number": 52, "onset_of_direct_absorption_at_1_per_μm_eV": 4.38, "onset_above_band_gap_eV": 0.86, "onset_of_direct_absorption_at_10_per_μm_eV": 6.3, "direct_absorption_at_589_nm_per_μm": 0, "efficiency_of_an_ideal_solar_cell_0.5_μm_thick_by_direct_absorption_percent": 0.0}, "structure": {"cell": {"a": 8.425, "c": 8.403}, "sites": [["Mg", "1a", 0, 0, 0], ["Mg", "1b", 0, 0, 0.5], ["Mg", "2e", 0, 0.5, 0.5], ["Mg", "2f", 0, 0.5, 0], ["Mg", "4j", 0.2505, 0.2505, 0], ["Mg", "4k", 0.2503, 0.2503, 0.5], ["Mg", "8s", 0.2499, 0, 0.2501], ["Mg", "8t", 0.2492, 0.5, 0.2495], ["Ni", "1c", 0.5, 0.5, 0], ["Fe", "1d", 0.5, 0.5, 0.5], ["O", "2g", 0, 0, 0.2496], ["O", "2h", 0.5, 0.5, 0.2509], ["O", "4i", 0, 0.5, 0.2487], ["O", "4l", 0.2501, 0, 0], ["O", "4m", 0.2492, 0, 0.5], ["O", "4n", 0.2493, 0.5, 0], ["O", "4o", 0.2434, 0.5, 0.5], ["O", "8r", 0.2505, 0.2505, 0.2498]], "relaxed_in": "r²SCAN+U (U = 2.4 eV on Ni and 2.5 eV on Fe)", "starting_structure": "a calculated one from the Materials Project"}, "ground_state": {"method": "r²SCAN+U", "program": "dft", "energy_above_hull_meV_per_atom": 5, "magnetic_order": "ferrimagnetic", "kind_of_order_is_decided_in_this_method": false}, "notes_on_the_results": {"notes": ["Every transition is moved up by 0.54 eV, which makes the least direct gap 3.96 eV, as in HSE06. The band gap in HSE06 is 3.52 eV, and without phonons nothing is absorbed between the two. The calculated cell is nearly 32 copies of a smaller one, whose bands it folds together, so the least direct gap here may be an indirect gap of that smaller cell.", "The transition across r²SCAN+U's least direct gap, at R in this cell's folded zone, is forbidden or nearly so: its Kane energy 2|p|²/m is under 0.01 eV. The first transition at that point whose mean Kane energy is 1 eV or more lies 0.47 eV higher.", "Direct absorption that is under 1 per μm, but can still matter in a thick piece, begins at the least direct gap of 3.96 eV.", "Some polarisation reaches 1 per μm at 4.37 eV, and each has done so by 5.43 eV. But they don't all reach it at once until 5.61 eV. By axis, it is first reached at 5.42 eV across c and 4.37 eV along c.", "Up to 11 eV, the mean ε₂, smoothed by 0.1 eV, has peaks of 0.40 at 4.5 eV and 3.0 at 10.3 eV.", "The mean indices, the absorption, its onsets and the efficiency are from n and k averaged over the three principal polarisations, whose permittivities are the eigenvalues of the complex tensor. The electronic permittivity is the mean of those eigenvalues in the static limit, and so needn't be the mean index squared.", "The remaining notes are on the crystal's structure and ground state.", "The lowest calculated mixture of competing phases rests on the fitted energy of Ni, with which that metal's compounds are usually off by 0.1 eV for each of its atoms, and seldom by over 0.3. Alloys and other metal-rich compounds of Ni are left out in r²SCAN+U, and one of them might lower the mixture.", "The magnetic order is undecided, since the lowest states are too close to rank with confidence."]}, "run_times": {"this_property": ["HSE06 single point with band energies (64 atoms, 8 k-points, bands at 2 k-points, spin-polarised): 99 s on 32 vCPUs (Intel Xeon).", "r²SCAN+U single point with independent-particle optics (64 atoms, 96 k-points, 48-point k-mesh for the optics, 423 bands, k·p interpolation between the k-points, spin-polarised): 3.6 min on 16 vCPUs (Intel Xeon).", "r²SCAN+U single point with independent-particle optics (64 atoms, 96 k-points, 1 k-point for the optics, 98 empty bands, spin-polarised): 3.4 min on 16 vCPUs (Intel Xeon).", "Together these used 2.8 vCPU-hours."]}}